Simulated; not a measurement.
{"formula": "Mn3Fe4", "space_group": "I4/mmm", "property": "magnetic ground state among collinear orders", "method": {"name": "r²SCAN", "program": "dft", "known_error": "On metals of V to Ni other than oxides and halides in our tests, it told rightly whether a magnet has a net moment or is an antiferromagnet in 82 of 96, made strong magnets' net moments 14% too large on average, and gave moments to 13 of 22 that have no magnetic order. Its competing phases and elements may have used one too. Put on one zero, their energies agreed within 0.13 meV per atom in nine of ten, but about one magnetic run in fifty ended in another state."}, "notes": ["The moments are spins alone, and a site's is that within a sphere whose radius is about 0.4 of its atom's shortest bond.", "A label such as Mn1 counts that element's sites, in the structure's order.", "The polarisation is averaged over about 0.1 eV.", "Moments that are too large can reverse the polarisation's sign, as they do in iron.", "r²SCAN puts the magnetic metals Cr, Fe and Co too low in energy beside many of their compounds, so one that has been made can seem unstable, most of all where that element is among its competing phases.", "In our tests r²SCAN made most magnetic metals' net moments too large, a few by over half. A weak moment can be several times too large, and even a large one may not be real.", "r²SCAN's large moments on Mn made several metals' volumes over 5% too large in our tests."], "caution": "Some of these results are doubtful; see the notes after them.", "structure": {"cell": {"a": 2.986, "c": 19.833}, "sites": [["Mn", "2a", 0, 0, 0], ["Mn", "4e", 0, 0, 0.2858], ["Fe", "4e", 0, 0, 0.1381], ["Fe", "4e", 0, 0, 0.4243]], "relaxed_in": "r²SCAN", "starting_structure": "a calculated one from the Alexandria database"}, "values": {"magnetic_order": "ferrimagnetic", "kind_of_order_is_decided_in_this_method": false, "net_moment_μB_per_formula_unit": 3.8, "magnetisation_T": 0.5, "site_moments_μB": {"Mn1": 3.5, "Mn2": [3.4, -3.29], "Fe1": [2.81, -2.67], "Fe2": [2.77, -2.77]}, "spin_polarisation_at_fermi_level_percent": 3, "list_of_orders": [{"order": "the ground state's order (spins opposed in none of the Fe1–Fe2 pairs at 2.45 Å, all of the Mn2–Mn2 pairs at 2.54 Å, half of the Fe2–Mn1 pairs at 2.59 Å and none of the Fe1–Mn2 pairs at 2.60 Å)", "energy_meV_per_magnetic_atom": -130}, {"order": "spins opposed in none of the Fe1–Fe2 pairs at 2.45 Å, all of the Mn2–Mn2 pairs at 2.54 Å, none of the Fe2–Mn1 pairs at 2.59 Å and none of the Fe1–Mn2 pairs at 2.60 Å", "energy_meV_per_magnetic_atom": -116}, {"order": "spins opposed in none of the Fe1–Fe2 pairs at 2.45 Å, all of the Mn2–Mn2 pairs at 2.54 Å, half of the Fe2–Mn1 pairs at 2.59 Å and all of the Fe1–Mn2 pairs at 2.60 Å", "energy_meV_per_magnetic_atom": -59}, {"order": "Fe opposed to Mn (spins opposed in none of the Fe1–Fe2 pairs at 2.45 Å, none of the Mn2–Mn2 pairs at 2.54 Å, all of the Fe2–Mn1 pairs at 2.59 Å and all of the Fe1–Mn2 pairs at 2.60 Å)", "energy_meV_per_magnetic_atom": -5.7}, {"order": "parallel spins", "energy_meV_per_magnetic_atom": 0}, {"order": "spins opposed in all of the Fe1–Fe2 pairs at 2.45 Å, none of the Mn2–Mn2 pairs at 2.54 Å, none of the Fe2–Mn1 pairs at 2.59 Å and none of the Fe1–Mn2 pairs at 2.60 Å", "energy_meV_per_magnetic_atom": 162}]}, "ground_state": {"method": "r²SCAN", "program": "dft", "energy_above_hull_meV_per_atom": 62}, "notes_on_the_results": {"notes": ["By their coarse meshes of k-points, the list's energies can be several meV off.", "The magnetic order is undecided, since most of the net moment is that of Mn spins, alone or in chains or layers, on which the other spins' couplings largely cancel, and no order was obtained that differs only in that these alternate. The values are for the one that ends lowest. Spins are parallel out to 2.45 Å, and opposed in all of the Mn2–Mn2 pairs at 2.54 Å and in half of the Fe2–Mn1 pairs at 2.59 Å.", "This is the lowest state found from 75 collinear starts. The list's distances and energies, per Mn or Fe atom, are from rougher runs with fewer k-points, on one structure close to the final one. With the two compared states relaxed and with the full k-points, this state lies 91 meV per Mn or Fe atom below parallel spins. The list leaves out further states, from −33 up.", "In its magnetic order, a distortion shifts atoms by up to 0.02 Å, which is averaged out in the structure that is given."]}}